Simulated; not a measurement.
{"formula": "YSc2Pd4Ga", "space_group": "R-3m", "property": "orbital make-up of the electronic states", "method": {"name": "r²SCAN, with Löwdin's projections of the states", "program": "our DFT code", "known_error": "In our tests on 61 crystals, our DFT code and VASP agreed within 0.05 eV on a centre and 1 point on a share nine times in ten, but another choice of orbitals often changes a share by 10 to 60% of itself, and typically moves a centre by 0.1 eV, or by 0.3 for an early metal's d and 0.7 for a metal's p."}, "notes": ["Our DFT code projects the states on free atoms' orbitals, made orthogonal by Löwdin's method, and our own script averages over energy, so counts and shares are approximate.", "A shell's centre is the mean energy of the middle 80% of its filled states, over all its element's atoms, and its marks are the means around their 10% and 90% points. Its count includes its share of the bonds, so a formally empty shell has one too.", "Energies are from the Fermi level, and states are counted down to −12 eV, or −17 for Y 4d, Sc 3d, Ga 4s and Ga 4p. A shell may have gaps between its marks, so its centre is a mean and needn't be a level. Weight in a distant band can pull a mark far out, and the centre too.", "Densities of states are of both spins, and are converged to about 5%, except beside narrow peaks and in dips. Those at the Fermi level are averaged over about 0.1 eV, so beside a steep edge they take in its tail.", "The rest of the states lies in shells that aren't named, such as most elements' outer s, or in no orbital, as between the atoms. Most metals' empty p shells aren't projected on, so their neighbours' counts and shares take in part of that weight.", "The d shells of Y and Sc are wide enough to take in part of the neighbours' states, so their weight in the filled states and at the Fermi level can be too high."], "structure": {"cell": {"a": 4.595, "c": 23.765}, "sites": [["Y", "3a", 0, 0, 0], ["Sc", "6c", 0, 0, 0.2409], ["Pd", "6c", 0, 0, 0.1271], ["Pd", "6c", 0, 0, 0.393], ["Ga", "3b", 0, 0, 0.5]], "relaxed_in": "r²SCAN", "starting_structure": "a calculated one from the Alexandria database"}, "values": {"filled_shells": {"Y 4d": {"electrons_per_atom": 2.0, "centre_eV": -2.29, "lower_mark_eV": -4.5, "upper_mark_eV": -0.3}, "Sc 3d": {"electrons_per_atom": 1.7, "centre_eV": -2.43, "lower_mark_eV": -4.8, "upper_mark_eV": -0.2}, "Pd 4d": {"electrons_per_atom": 9.3, "centre_eV": -3.54, "lower_mark_eV": -4.6, "upper_mark_eV": -2.4}, "Ga 4s": {"electrons_per_atom": 1.2, "centre_eV": -6.88, "lower_mark_eV": -8.4, "upper_mark_eV": -1.4}, "Ga 4p": {"electrons_per_atom": 2.5, "centre_eV": -3.19, "lower_mark_eV": -5.3, "upper_mark_eV": -0.4}}, "states_at_the_fermi_level_per_eV_per_atom": 0.55, "mean_states_per_eV_per_atom_in_ranges_from_the_fermi_level": {"−1.5 to 0 eV": 0.5, "−0.3 to 0 eV": 0.6, "0 to 0.3 eV": 0.58, "0 to 1.5 eV": 0.61}, "shares_at_the_fermi_level_percent": {"Sc 3d": 37, "Y 4d": 16, "Pd 4d": 15, "Ga 4p": 9, "Ga 4s": 2, "the rest": 20}, "states_at_the_fermi_level_per_eV_per_atom_of_its_element": {"Y 4d": 0.71, "Sc 3d": 0.82, "Pd 4d": 0.16, "Ga 4s": 0.1, "Ga 4p": 0.41}}, "ground_state": {"method": "r²SCAN", "program": "our DFT code", "energy_above_hull_meV_per_atom": 78, "magnetic_order": "none"}, "notes_on_the_results": {"notes": ["Within 1.5 eV of the Fermi level the density of states, per eV and atom and averaged over about 0.1 eV, is highest (1.03) at the upper end of that range. Within 1.5 eV of the Fermi level it is lowest (0.24) at the lower end of that range."]}, "run_times": {"this_property": ["Our DFT code, r²SCAN single point with density of states (8 atoms, 9×9×9 k-mesh, 17×17×17 k-mesh for the density of states): 28 s on 16 vCPUs (AMD EPYC)."]}}